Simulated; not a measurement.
{"subject": "Diffusion of one Na adatom on monolayer h-BN", "series": ["Adatoms on monolayer h-BN, in which the adatom changes", "Na adatoms on free-standing monolayers, in which the monolayer changes"], "substrate": "The cell has B₂₅N₂₅ and one adatom, in 12.50 × 12.50 Å at 60°, and is 15.5 Å high. The sheet is free-standing, with no atom held, and its unstrained r²SCAN+rVV10 lattice constant is 2.499 Å. The clean slab was relaxed in each semilocal method, also from one random shake, which found nothing lower by over 0.02 eV.", "method": {"r²SCAN+rVV10": "Plane-wave PAW in the DFT code, with a cutoff of 510 eV (the middle of a smooth one), 2 × 2 k-points centred on Γ, Gaussian smearing of 0.01 eV extrapolated to zero, and a dipole correction. Spin is collinear, with a free moment. Each site and saddle is converged to 0.03 eV/Å on DFT's own forces, and each saddle's DFT curvature along its path is negative or nearly zero, unless a doubt says otherwise. Forces had an SCF tolerance of 1e-6 eV an atom, which is looser than the default. Each energy had the default, and the program's search for lower electronic states.", "rev-vdW-DF2": "Converged in the same way at its own lattice constant (+0.4%), with a cutoff of 510 eV. r²SCAN+rVV10's points didn't give its barriers, so it had a search of its own, from those paths.", "PBEsol": "Converged in the same way at its own lattice constant (+0.2%), with a cutoff of 510 eV. r²SCAN+rVV10's points didn't give its barriers, so it had a search of its own, from those paths.", "HSE06+D3(BJ)": "Single points on r²SCAN+rVV10's structures, at 510 eV, with the search for lower electronic states. D3 has its published weights, under which its coefficients can jump along a path, so the barriers are HSE06's without it. Only each route's highest saddle was repeated.", "search": "The learned potential PET-MAD-S v1.6.0 and then PET-OMat-S v1.0.0, corrected to this case's 80 r²SCAN+rVV10 points, proposed the structures. From 6 unlike places it found 2 sites and traced 1 path between sites. Exchange with the surface's atoms isn't covered. Every energy here is DFT's, but which sites a saddle joins, and the stability of each point in other directions, rest on that corrected potential.", "left_out": "The energies have no zero-point or thermal part, and no spin–orbit coupling. The cell is neutral, and the surface has no defects but those named."}, "known_errors": ["Against 87 measured barriers on flat faces, mostly of metals, r²SCAN+rVV10's median error is 26% (0.08 eV), more often too high than too low, which misses our mark of 20%. Between cases that share an adatom or a substrate and differ by over 0.1 eV, it has the right order in 169 of 186 pairs, with a mean error of 47% of the mean difference. The measurements have errors too, and those of different laboratories sometimes differ severalfold. Only 9 of them aren't on metals (Ge(001), Si(001), TiO2(110), graphene), and there the median error is 31% (0.09 eV), or 26% in PBEsol.", "Against 26 measured adsorption energies of metal atoms, nearly all on metals, r²SCAN+rVV10's median error is 26% (0.53 eV; always guessing the measured median gives 15%), and it binds too strongly in 21. That misses our mark of 10%.", "A harder search from other starts, begun on another potential, was made for 10 random cases of this sort. It changed 1 of 8 barriers by over 0.03 eV (+0.03 eV), and 1 more had a value in only one of the searches. Rearranged structures are only met by chance, and it met one over 0.1 eV below the usual search's lowest in none of those cases. In one its lowest site was 0.4 eV (15%) higher.", "In 5 random cases on sheets, a wider cell changed barriers by a mean of 0.01 eV (2% of their mean size) and at most 0.02 eV, and adsorption energies by a mean of 0.03 eV (1% of their mean size) and at most 0.08 eV. In 1 case the larger cell gave no barrier."], "meanings": "An adsorption energy is from the clean slab and the free atom, and is negative where the atom binds. A barrier for hopping is the highest saddle on the lowest route that was found from the adatom's lowest site to a copy of it, less that site's energy. A structure counts as rearranged, and not as a site, if an atom of the slab has left its place, or if the adatom lies over 2 Å below where it would touch the slab from above (by covalent radii).", "doubts": ["Some of these results are doubtful; see the notes after them."], "energies_eV": {"barrier for hopping, in the easiest direction": {"rev-vdW-DF2": 0.002}, "adsorption energy": {"r²SCAN+rVV10": -0.135, "rev-vdW-DF2": -0.15, "PBEsol": -0.054, "HSE06+D3(BJ)": -0.313}}, "not_found": ["r²SCAN+rVV10 has no barrier for hopping in the easiest direction, as it didn't converge on a saddle at the top of the path.", "PBEsol has no barrier for hopping in the easiest direction, as it didn't converge on a saddle at the top of the path."], "agreement_between_methods": ["The adsorption energy spans 0.259 eV among these 4 methods, or 159% of their mean size.", "They agree on the sign of each energy that more than one of them gives."], "rates_per_second": {"about": "At 25, 100, 250 and 400 °C, for crossing one copy of that saddle from the site that its barrier counts from, by transition-state theory with no tunnelling or recrossing. The prefactors haven't been checked against measurements, and an error of 0.1 eV in a barrier changes a rate 49-fold at 25 °C and 5.6-fold at 400 °C.", "hopping, in the easiest direction": {"prefactor": "6.2e12, 7.8e12, 1.1e13, 1.4e13 (assumed to be kT/h, so these rates may be tenfold off or more)", "note": "The barrier is under 3 kT from 25 °C in rev-vdW-DF2. The motion is then no longer by separate hops, and the rate is only a scale.", "rev-vdW-DF2": "5.7e12, 7.3e12, 1.0e13, 1.4e13"}}, "sites_and_saddles_in_r²SCAN+rVV10": {"lowest site": {"place": "a hexagon's centre", "nearest_neighbours_A": "3 N at 3.83, 3 B at 3.83, 3 B at 4.57, 1 N at 4.57", "height_over_the_clean_slab's_outermost_atom_A": 3.54, "most_displaced_atom_of_the_slab": "N, by 0.01 Å", "adatom's_Bader_charge_e": 0.11, "adatom's_Hirshfeld_moment_muB": 0.82, "cell's_moment_muB": 1.0, "highest_filled_and_lowest_empty_level_at_the_sampled_k_points_from_the_vacuum_eV": {"r²SCAN+rVV10": [-3.1, -1.93], "HSE06+D3(BJ)": [-3.21, -1.81]}, "atoms_around_the_adatom_A": "Na 0.00 0.00 0.00; N -1.25 -0.72 -3.55; B -1.25 0.72 -3.55; N 1.25 -0.72 -3.55; B 0.00 -1.45 -3.55; N 0.00 1.44 -3.55; B 1.25 0.72 -3.55"}, "other site 1": {"energy_over_the_lowest_site_eV": 0.0, "place": "the site above N", "nearest_neighbours_A": "1 N at 3.84, 3 B at 4.09, 6 N at 4.56, 3 B at 4.78", "height_over_the_clean_slab's_outermost_atom_A": 3.8, "most_displaced_atom_of_the_slab": "N, by 0.04 Å", "adatom's_Bader_charge_e": 0.09, "adatom's_Hirshfeld_moment_muB": 0.84, "cell's_moment_muB": 1.0, "highest_filled_and_lowest_empty_level_at_the_sampled_k_points_from_the_vacuum_eV": {"r²SCAN+rVV10": [-3.12, -1.9]}, "atoms_around_the_adatom_A": "Na 0.00 0.00 0.00; N -0.01 0.01 -3.84; B 1.25 -0.72 -3.83; B -1.26 -0.72 -3.83; B 0.00 1.45 -3.83; N 2.49 0.01 -3.82; N 1.24 -2.16 -3.82; N -1.25 -2.16 -3.82; N -2.50 0.01 -3.81; N -1.25 2.17 -3.81; N 1.24 2.17 -3.82"}}, "in_the_other_searches": {"rev-vdW-DF2": {"lowest site": {"place": "the site above N", "nearest_neighbours_A": "1 N at 3.54, 1 B at 3.81, 1 B at 3.83, 1 B at 3.85", "size_of_the_adatom's_moment_muB": 0.81}, "saddle of the easiest hop": {"place": "0.4 Å from the site above B", "nearest_neighbours_A": "1 B at 3.58, 1 N at 3.73, 1 N at 3.82, 1 N at 4.00, 1 B at 4.12, 1 B at 4.20, 1 B at 4.28", "size_of_the_adatom's_moment_muB": 0.81}}, "PBEsol": {"lowest site": {"place": "a hexagon's centre", "nearest_neighbours_A": "3 N at 3.84, 3 B at 3.84, 3 B at 4.58, 1 N at 4.58", "size_of_the_adatom's_moment_muB": 0.82}}}, "clean_surface": {"band_edges_on_a_Γ_centred_3x3_mesh_from_the_vacuum_eV": {"r²SCAN+rVV10": [-6.04, -0.84], "HSE06+D3(BJ)": [-6.57, -0.9]}, "the_same_at_the_k_points_of_the_adatom's_runs,_which_can_miss_the_edges": {"r²SCAN+rVV10": [-6.23, -0.84], "HSE06+D3(BJ)": [-6.77, -0.9]}}, "free_atom": {"moment_muB": {"r²SCAN+rVV10": 1.0, "rev-vdW-DF2": 1.0, "PBEsol": 1.0, "HSE06+D3(BJ)": 1.0}}, "notes_on_the_results": {"doubts": ["A barrier this small isn't resolved, and says only that the surface is flat to within about 0.01 eV."]}, "run_times": ["r²SCAN+rVV10 scan of a sheet's lattice constant in the DFT code (2 atoms): 7 s on 8 vCPUs (AMD EPYC).", "r²SCAN+rVV10 relaxation of a clean slab (50 atoms): 38 s on 16 vCPUs (AMD EPYC).", "search for sites and paths on the learned potential PET-MAD-S v1.6.0 (51 atoms): 52 s on 8 vCPUs (Intel Xeon).", "r²SCAN+rVV10 single points that steer the search in the DFT code, 6 runs (51 atoms): 9 to 22 s each on one H100.", "search for sites and paths on the learned potential PET-OMat-S v1.0.0, corrected to the DFT points so far, 20 runs (51 atoms): 72 to 492 s each on 8 vCPUs (AMD EPYC, Intel Xeon).", "r²SCAN+rVV10 points that settle a minimum, and its search for lower states, in the DFT code, 4 runs (51 atoms): 25 to 103 s each on one H100.", "r²SCAN+rVV10 points that settle a saddle, and its search for lower states, in the DFT code, 5 runs (51 atoms): 53 to 118 s each on one H100.", "r²SCAN+rVV10 single point of a clean slab, with the search for lower states, in the DFT code (50 atoms): 35 s on 16 vCPUs (AMD EPYC).", "r²SCAN+rVV10 states of a free atom in the DFT code (1 atoms): 128 s on 8 vCPUs (Intel Xeon).", "r²SCAN+rVV10 single point of a clean slab, for its band edges, in the DFT code (50 atoms): 6 s on one H200.", "rev-vdW-DF2 scan of a sheet's lattice constant in the DFT code (2 atoms): 8 s on 8 vCPUs (AMD EPYC).", "rev-vdW-DF2 relaxation of a clean slab, 2 runs (50 atoms): 7 to 60 s each on 16 vCPUs (AMD EPYC).", "rev-vdW-DF2 single point of a clean slab, with the search for lower states, in the DFT code (50 atoms): 23 s on 16 vCPUs (AMD EPYC).", "rev-vdW-DF2 states of a free atom in the DFT code (1 atoms): 24 s on 8 vCPUs (AMD EPYC).", "rev-vdW-DF2 points that settle a minimum, and its search for lower states, in the DFT code, 4 runs (51 atoms): 18 to 54 s each on one H100.", "rev-vdW-DF2 single points that steer the search in the DFT code, 7 runs (51 atoms): 10 to 19 s each on one H100.", "rev-vdW-DF2 points that settle a saddle, and its search for lower states, in the DFT code, 4 runs (51 atoms): 36 to 76 s each on one H100.", "PBEsol scan of a sheet's lattice constant in the DFT code (2 atoms): 7 s on 8 vCPUs (AMD EPYC).", "PBEsol relaxation of a clean slab, 2 runs (50 atoms): 7 to 28 s each on 16 vCPUs (AMD EPYC).", "PBEsol single point of a clean slab, with the search for lower states, in the DFT code (50 atoms): 20 s on 16 vCPUs (AMD EPYC).", "PBEsol states of a free atom in the DFT code (1 atoms): 26 s on 8 vCPUs (Intel Xeon).", "PBEsol points that settle a minimum, and its search for lower states, in the DFT code, 10 runs (51 atoms): 19 to 66 s each on one H100.", "PBEsol single points that steer the search in the DFT code, 7 runs (51 atoms): 10 to 20 s each on one H100.", "PBEsol points that settle a saddle, and its search for lower states, in the DFT code, 9 runs (51 atoms): 28 to 108 s each on one H100.", "HSE06+D3(BJ) single point of a clean slab, with the search for lower states, in the DFT code (50 atoms): 27 s on one H200.", "HSE06+D3(BJ) states of a free atom in the DFT code (1 atoms): 64 s on 8 vCPUs (Intel Xeon).", "HSE06+D3(BJ) single point of a clean slab, for its band edges, in the DFT code (50 atoms): 14 s on one H200.", "HSE06+D3(BJ) single points, with the search for lower states, in the DFT code (51 atoms): 18 s on one H100."]}